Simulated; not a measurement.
{"formula": "Sr2NiZn3", "space_group": "Pmm2", "property": "electric field gradients and quadrupole couplings", "method": {"name": "r²SCAN", "program": "our DFT code", "known_error": "In our tests on 74 crystals, 83 quadrupole couplings of various elements lay typically 10% from the measured ones, and within 25% four times in five, though small ones can be far off."}, "notes": ["The gradients are for atoms at rest. Vzz is the tensor's principal value of largest size. A coupling is the size of eQVzz/h, for the isotope's tabulated quadrupole moment Q (Stone, IAEA, INDC(NDS)-0833, 2021). A site's number counts its element's sites in the structure's order.", "The gradient at Ni is less sure than the known error says. In our repeats of gradients over 0.3 × 10²¹ V/m² that passed our other checks, our DFT code's and VASP's sizes differed by over a quarter at 17 of 48 sites of Ni and 12 of 44 of Ir, against 4% of all others."], "caution": "Some of these results are doubtful; see the notes after them.", "structure": {"cell": {"a": 4.434, "b": 4.318, "c": 7.459}, "sites": [["Sr", "1a", 0, 0, 0], ["Sr", "1b", 0, 0.5, 0.4781], ["Ni", "1c", 0.5, 0, 0.3156], ["Zn", "1c", 0.5, 0, 0.6377], ["Zn", "1d", 0.5, 0.5, 0.167], ["Zn", "1d", 0.5, 0.5, 0.8208]], "relaxed_in": "r²SCAN", "starting_structure": "a calculated one from the Alexandria database"}, "values": {"sites": {"Sr1": {"Vzz_1e21_V_per_m2": -3.13, "asymmetry": 0.12, "isotope": "87Sr", "quadrupole_coupling_size_MHz": 23.1, "highest_NQR_line_MHz": 3.85}, "Sr2": {"Vzz_1e21_V_per_m2": -4.42, "asymmetry": 0.12, "isotope": "87Sr", "quadrupole_coupling_size_MHz": 32.6, "highest_NQR_line_MHz": 5.43}, "Ni": {"Vzz_1e21_V_per_m2": 2.03, "asymmetry": 0.28, "isotope": "61Ni", "quadrupole_coupling_size_MHz": 7.95, "highest_NQR_line_MHz": 4.03}, "Zn1": {"Vzz_1e21_V_per_m2": 6.14, "asymmetry": 0.52, "Vzz_axis": "along a", "isotope": "67Zn", "quadrupole_coupling_size_MHz": 18.1, "highest_NQR_line_MHz": 5.18}, "Zn2": {"Vzz_1e21_V_per_m2": 6.4, "asymmetry": 0.46, "Vzz_axis": "along a", "isotope": "67Zn", "quadrupole_coupling_size_MHz": 18.9, "highest_NQR_line_MHz": 5.45}, "Zn3": {"Vzz_1e21_V_per_m2": 4.19, "asymmetry": 0.01, "Vzz_axis": "along a", "isotope": "67Zn", "quadrupole_coupling_size_MHz": 12.4, "highest_NQR_line_MHz": 3.71}}}, "ground_state": {"method": "r²SCAN", "program": "our DFT code", "energy_above_hull_meV_per_atom": 59, "magnetic_order": "none"}, "notes_on_the_results": {"notes": ["At Sr1, Sr2 and Ni, a coarser mesh of k-points may change the gradient by up to a quarter, or by 0.04 × 10²¹ V/m² where it is small."]}, "run_times": {"this_property": ["Our DFT code, r²SCAN single point with electric field gradients (6 atoms, 2,704 k-points): 27 s on 16 vCPUs (AMD EPYC).", "Our DFT code, r²SCAN single point with electric field gradients (6 atoms, 1,320 k-points): 48 s on 4 vCPUs (AMD EPYC).", "Together these used 10 vCPU-minutes."]}}